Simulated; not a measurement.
{"formula": "Zn3AsI2Cl", "space_group": "Pm", "property": "spin–orbit splittings at the band edges", "method": {"name": "r²SCAN with spin–orbit coupling", "program": "dft", "known_error": "In our tests on 11 semiconductors with no atom heavier than tellurium, r²SCAN's split-off energies were typically 5% under the measured ones (in Carrier and Wei, arXiv:cond-mat/0403409), while its gaps are usually too narrow, and its spin splittings have had only one test against measurement (Sakano et al., arXiv:1205.3005)."}, "notes": ["The bands, and so the gap, were made self-consistent with spin–orbit coupling, with no atom moved.", "The remaining notes are on the crystal's structure and ground state.", "The gap in r²SCAN+rVV10 is typically 20 to 30% too narrow, by our tests."], "values": {"r²SCAN_gap_without_the_coupling_eV": 1.59, "r²SCAN_gap_with_the_coupling_eV": 1.56, "valence_top_at": "Γ", "conduction_bottom_at": "Γ", "valence_spin_splitting_meV": 0, "valence_spin_splitting_coefficient_α_eV_Å": "under 0.05", "conduction_spin_splitting_meV": 0, "conduction_spin_splitting_coefficient_α_eV_Å": 0.08}, "structure": {"cell": {"a": 6.919, "b": 4.128, "c": 6.903, "beta": 89.83}, "sites": [["Zn", "1a", 0, 0, 0], ["Zn", "1a", 0.2763, 0, 0.5237], ["Zn", "1b", 0.4544, 0.5, 0.9561], ["As", "1a", 0.314, 0, 0.8635], ["I", "1a", 0.9335, 0, 0.3729], ["I", "1b", 0.4667, 0.5, 0.3601], ["Cl", "1b", 0.8115, 0.5, 0.903]], "relaxed_in": "r²SCAN+rVV10", "starting_structure": "a calculated one, made by putting other elements into a structure from the Materials Project or the Crystallography Open Database and relaxing it with the learned potential PET-OMat"}, "ground_state": {"method": "r²SCAN+rVV10", "program": "dft", "energy_above_hull_meV_per_atom": 29, "magnetic_order": "none"}, "notes_on_the_results": {"notes": ["Without the coupling, neither edge is a threefold level that lies clear of the other bands, so no split-off energy is given.", "Spins at the valence edge: the band's two branches lie within 1 meV of each other. Near Γ they have no splitting that is linear in k, or one with a coefficient under 0.05 eV Å. The fit gives about 0.031, which is too small to be resolved here.", "Spins at the conduction edge: the band's two branches lie within 1 meV of each other. Near Γ they part by 2αk, with a linear coefficient α of 0.08 eV Å along [1 0 0], under 0.05 along [0 1 0], and next to nothing at right angles to both. The spins mix Rashba's pattern with Dresselhaus's. Their component along any one axis makes up at most 73% of their squared length, with each direction of k weighted by its splitting squared. Rashba's pattern makes up 79% of the spins' squared length, with the same weights."]}, "run_times": {"this_property": ["r²SCAN single point, 2 runs (7 atoms): 14 s (48 k-points) and 30 s (192 k-points) on 4 vCPUs (Intel Xeon).", "r²SCAN single point with band energies, 2 runs (7 atoms, 48 k-points): 14 s (bands at 5 k-points) and 35 s (bands at 100 k-points) on 4 vCPUs (Intel Xeon).", "r²SCAN+SOC single point with band energies (7 atoms, 48 k-points, with a search for the band edges over many further k-points): 38 s on 16 vCPUs (Intel Xeon).", "Together these used 16 vCPU-minutes."]}}